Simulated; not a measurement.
{"formula": "Sr2Mn2O5", "space_group": "Cmmm", "property": "orbital make-up of the electronic states", "method": {"name": "r²SCAN+U (U = 1.7 eV on Mn), with Löwdin's projections of the states", "program": "our DFT code", "known_error": "In our tests on eleven compounds of Cr to Ni, VASP's U, which acts on other orbitals than our DFT code's, gave the d states 1 to 9 points more of the valence edge, in one made the lowest empty state another band's, and moved the d states' centre up by up to 0.4 eV and the anion's p down by up to 0.6 in the five where those were compared, while another choice of orbitals often changes a share by 10 to 60% of itself."}, "notes": ["Our DFT code projects the states on free atoms' orbitals, made orthogonal by Löwdin's method, and our own script averages over energy, so counts and shares are approximate.", "A shell's centre is the mean energy of the middle 80% of its filled states, over all its element's atoms, and its marks are the means around their 10% and 90% points. Its count includes its share of the bonds, so a formally empty shell has one too.", "What a shell has below the lowest energy that is counted, as in the 2s bands of N, O and F, is left out, so its count can be short.", "Energies are from the valence-band top, and states are counted down to −12 eV. A shell may have gaps between its marks, so its centre is a mean and needn't be a level. Weight in a distant band can pull a mark far out, and the centre too.", "The U lowers the filled states of the shell that it acts on and raises the empty ones, so these figures depend on its size.", "The shares of the highest filled and the lowest empty state are means over any states that are degenerate with them. Those within 0.3 eV can differ, since a flatter band nearby can outweigh that state.", "The rest of the states lies in shells that aren't named, such as most elements' outer s, or in no orbital, as between the atoms. Most metals' empty p shells aren't projected on, so their neighbours' counts and shares take in part of that weight.", "The empty d shell of Sr is projected on for the shares, and not for the counts.", "The d shell of Sr is wide enough to take in part of the neighbours' states, so its weight in the filled states can be too high.", "The remaining notes are on the crystal's structure and ground state.", "In our tests on oxides, the gap in r²SCAN with a U missed measured ones by 0.5 eV on average, and was about as often too wide as too narrow.", "r²SCAN+U can choose the wrong magnetic order, or give one to a crystal that really has none."], "caution": "The crystal's structure or ground state is in some doubt; see the notes after the results.", "structure": {"cell": {"a": 7.709, "b": 8.257, "c": 3.65}, "sites": [["Sr", "4e", 0.25, 0.25, 0], ["Mn", "2c", 0.5, 0, 0.5], ["Mn", "2d", 0, 0, 0.5], ["O", "2a", 0, 0, 0], ["O", "4h", 0.257, 0, 0.5], ["O", "4j", 0, 0.2732, 0.5]], "relaxed_in": "r²SCAN+U (U = 1.7 eV on Mn)", "starting_structure": "a calculated one from the Materials Project"}, "values": {"filled_shells": {"Mn 3d": {"electrons_per_atom": 5.0, "centre_eV": -4.07, "lower_mark_eV": -5.8, "upper_mark_eV": -1.3}, "O 2p": {"electrons_per_atom": 5.2, "centre_eV": -3.02, "lower_mark_eV": -5.5, "upper_mark_eV": -1.2}}, "shares_within_0.3_eV_of_the_valence_band_top_percent": {"O 2p": 56, "Mn 3d": 39, "the rest": 4}, "shares_within_0.3_eV_of_the_conduction_band_bottom_percent": {"Mn 3d": 55, "Sr 4d": 17, "O 2p": 9, "the rest": 20}, "shares_of_the_highest_filled_state_percent": {"O 2p": 59, "Mn 3d": 37, "the rest": 4}, "shares_of_the_lowest_empty_state_percent": {"Mn 3d": 59, "Sr 4d": 14, "O 2p": 5, "the rest": 21}}, "ground_state": {"method": "r²SCAN+U", "program": "our DFT code", "energy_above_hull_meV_per_atom": 66, "magnetic_order": "antiferromagnetic"}, "notes_on_the_results": {"notes": ["The remaining notes are on the crystal's structure and ground state.", "The crystal lies 66 meV per atom above another structure of this formula, a measured one (COD 1001352) in space group Pbam.", "The electrons with a U may settle in several states, and this is the lowest that a search found in this cell."]}, "run_times": {"this_property": ["Our DFT code, r²SCAN+U single point with density of states, 2 runs (18 atoms, 5×5×5 k-mesh, 11×11×11 k-mesh for the density of states, spin-polarised): 43 to 54 s each on 16 vCPUs (Intel Xeon).", "Of these, the runs added for the analysis of the shells (methods run: r²SCAN+U) used 14 vCPU-minutes.", "Of these, the runs added for the analysis of the band edges (methods run: r²SCAN+U) used 11 vCPU-minutes.", "A calculation may also rest on runs that weren't added for it."]}}